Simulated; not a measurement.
{"formula": "Mg2AuInS4", "space_group": "I-42m", "property": "elastic stiffness", "method": {"name": "r²SCAN, from the stresses under small strains with the atoms relaxed, at 0 K", "program": "dft", "known_error": "In our tests of r²SCAN on semiconductors and insulators without moments, the bulk modulus was typically 6% from the measured one (167 crystals), and the shear modulus 4%, mostly too high (57)."}, "notes": ["The values leave out spin–orbit coupling.", "The remaining notes are on the crystal's structure and ground state.", "The gap in r²SCAN is typically 20 to 30% too narrow, by our tests.", "With spin–orbit coupling a gap in r²SCAN is usually too narrow, so it needn't be nearer the real one than the gap without."], "caution": "Some of these results are doubtful; see the notes after them.", "values": {"bulk_modulus_GPa": null, "shear_modulus_GPa": null, "young_modulus_GPa": null, "poisson_ratio": null, "elastically_stable": null, "elastic_constants_GPa": null, "density_g_per_cm3": 4.34}, "structure": {"cell": {"a": 5.773, "c": 11.212}, "sites": [["Mg", "4d", 0, 0.5, 0.25], ["Au", "2a", 0, 0, 0], ["In", "2b", 0, 0, 0.5], ["S", "8i", 0.2454, 0.2454, 0.3708]], "relaxed_in": "r²SCAN", "starting_structure": "a calculated one from the Alexandria database"}, "ground_state": {"method": "r²SCAN", "program": "dft", "energy_above_hull_meV_per_atom": 90, "magnetic_order": "none"}, "notes_on_the_results": {"notes": ["A strain of about 1% moves atoms by up to 0.82 Å, and that cell ends about 13 meV per atom below the relaxed crystal. So the crystal is unstable, or only a small barrier keeps it from a lower structure, and there are no reliable elastic constants. Atoms of the site Au move furthest, one of them roughly along b, under the strain ε₂ = +1%, ε₅ = −1.5% (x along a and y in the plane of a and b).", "A linear fit to the stresses all the same gives, in GPa, C₁₁ = 50.0, C₁₂ = 35.7, C₁₃ = 41.4, C₃₃ = 56.5, C₄₄ = 10.0, C₆₆ = 42.6 (atoms relaxed under strains of about 1%, x along a and y in the plane of a and b). Hill's mean of those gives a bulk modulus of 43.2 GPa and a shear modulus of 12.1 GPa. These numbers may be far off, and don't count as results.", "That fit includes the lower structure's stress, so its numbers aren't this crystal's."]}, "run_times": {"this_property": ["r²SCAN relaxation in a fixed cell for the elastic constants, 2 runs (8 atoms, 5×5×5 k-mesh, 10 steps): 22 to 29 s each on 16 vCPUs (AMD EPYC).", "r²SCAN relaxation in a fixed cell for the elastic constants, 2 runs (8 atoms, 5×5×5 k-mesh, 10 steps): 56 to 57 s each on 4 vCPUs (AMD EPYC).", "Together these used 21 vCPU-minutes."]}}